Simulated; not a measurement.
{"formula": "Ca2Ag3Al4Sn", "space_group": "P-4m2", "property": "optical response and colour of a metal", "method": {"name": "r²SCAN", "program": "dft", "known_error": "In our tests on 21 metals, its reflectance near 633 nm missed the measured one by 4 percentage points in the median, but by 19 to 28 in copper, TiN and AuAl₂, and in an earlier test by 38 in VN."}, "notes": ["The spectrum is that of independent particles, without local fields or spin–orbit coupling. The free electrons' damping isn't calculated, but taken as 0.1 eV. The transitions between bands are smeared by 0.1 eV, and their lifetimes, which would smooth peaks and dips, are left out.", "A reflectance is a flat surface's at normal incidence, and the colour is that of its mirror reflection in daylight. They and ε are means over polarisations. The film is free-standing and has that mean ε, and the sunlight is AM1.5G. The sphere is far smaller than the wavelength, and a value for a range is a mean over photon energy. The dip is the lowest clear local minimum from 390 to 750 nm, and its place is only rough.", "r²SCAN puts the filled d bands of Ag too high, so any transitions from them begin too low, in a true metal by some tenths of an eV.", "The lowest plasmon is taken as the first energy at which ε₁ rises through zero with an ε₂ under 2, or under 5 if that zero is sharp. The strongest peak of energy loss can lie far higher. Over 8 eV ε₁ often grazes zero, so the plasmon can be many eV wide, and another zero could have counted. Its energy hasn't been tested against measurement."], "structure": {"cell": {"a": 4.313, "c": 11.493}, "sites": [["Ca", "2g", 0, 0.5, 0.2606], ["Ag", "1a", 0, 0, 0], ["Ag", "2g", 0, 0.5, 0.6328], ["Al", "1c", 0.5, 0.5, 0.5], ["Al", "1d", 0, 0, 0.5], ["Al", "2g", 0, 0.5, 0.8518], ["Sn", "1b", 0.5, 0.5, 0]], "relaxed_in": "r²SCAN", "starting_structure": "a calculated one from the Alexandria database"}, "values": {"unscreened_plasma_energy_of_free_electrons_eV": 5.12, "least_unscreened_plasma_energy_over_polarisations_eV": 4.26, "polarisation_of_plasmon_and_onset": "across c", "lowest_plasmon_eV": 12.34, "interband_onset_eV": null, "reflectance_percent": {"450 nm": 58, "550 nm": 54, "633 nm": 53, "650 nm": 51}, "permittivity_at_633_nm": {"ε1": 3.9, "ε2": 22}, "dip_in_reflectance": {"wavelength_nm": 720, "reflectance_percent": 44}, "interband_ε2": {"0.5 eV": 92, "0.75 eV": 44, "1 eV": 18, "1.25 eV": 11, "1.5 eV": 11, "2 eV": 22, "3 eV": 14, "5 eV": 4.7}, "colour_CIELAB": {"L*": 79, "a*": 1, "b*": -2, "C*": 2}, "sunlight_absorbed_by_an_opaque_piece_percent": 37, "daylight_through_a_10_nm_film_percent": 22, "width_of_hyperbolic_range_eV": 0.0, "absorption_of_a_small_sphere_in_water_um2_per_um3": {"400 to 700 nm": 15, "700 to 1350 nm": 7.9}, "mean_interband_ε2_from_800_to_2500_nm": 29}, "ground_state": {"method": "r²SCAN", "program": "dft", "energy_above_hull_meV_per_atom": 85, "magnetic_order": "none"}, "notes_on_the_results": {"notes": ["The free electrons' plasma energy is 5.12 eV (5.5 across c and 4.3 along c). The plasmon is given for light polarised across c, where the crystal conducts best. That polarisation's ε₁ first rises through zero at 1.62 eV, but with an ε₂ of 11 that is too damped to count as a plasmon. The lowest zero that is sharp, or has little loss, is the plasmon at 12.34 eV.", "Up to 8 eV, the mean ε₂ of the transitions between bands has a local peak of 23 at 2.0 eV. For light polarised across c, the ε₂ of the transitions between bands is already over 1 at 0.3 eV, the lowest energy that is looked at, so no onset is given. A clear window, in which it stays under 1 just above the plasmon, is looked for only where the plasmon lies under 5 eV.", "At 633 nm, by axis, ε is 6.9 + 25i across c and −2.2 + 14i along c. Depending on the polarisation, it reflects 54% across c and 52% along c, a contrast of 2 points.", "Between 0.5 and 5 eV, a small sphere of it in water absorbs with its most prominent peak at 1.58 eV, where its cross-section for each volume is 15 μm² per μm³ and ε is −1.8 + 11i for the polarisation that absorbs most. By 5 eV that cross-section has risen further, to 113. The sphere's plasmon needs ε₁ near −3.5 and a small ε₂.", "From 1.63 eV to 2.05 eV, ε₁ is negative for one polarisation and positive for another, and that is the widest of several such stretches. But to count as hyperbolic it has to be larger in size than ε₂ in both, and no such range is 0.05 eV wide. Within that stretch it comes nearest at 1.69 eV, where ε is 2.9 + 12i across c and −3.2 + 13i along c."]}, "run_times": {"this_property": ["r²SCAN single point with independent-particle optics (10 atoms, 294 k-points, 147-point k-mesh for the optics, 125 bands, k·p interpolation between the k-points): 70 s on 4 vCPUs (AMD EPYC)."]}}